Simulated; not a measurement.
{"formula": "MgFe2B4", "space_group": "Immm", "property": "altermagnetism and spin splitting", "method": {"name": "r²SCAN", "program": "dft", "known_error": "Its classing of a given order agreed with a second analysis for all 137 antiferromagnets in our tests, so it is as sure as the calculated order and structure."}, "notes": ["The remaining notes are on the crystal's structure and ground state.", "r²SCAN puts the magnetic metals Cr, Fe and Co too low in energy beside many of their compounds, so one that has been made can seem unstable, most of all where that element is among its competing phases.", "r²SCAN can give a metal moments that are too large, or that the real one lacks, and can choose the wrong order."], "structure": {"cell": {"a": 2.993, "b": 3.115, "c": 12.739}, "sites": [["Mg", "2a", 0, 0, 0], ["Fe", "4j", 0.5, 0, 0.1904], ["B", "4i", 0, 0, 0.4277], ["B", "4j", 0.5, 0, 0.3563]], "relaxed_in": "r²SCAN", "starting_structure": "a calculated one from the Alexandria database"}, "values": {"is_altermagnet": false, "largest_spin_moment_within_a_sphere_μB": 2.09}, "ground_state": {"method": "r²SCAN", "program": "dft", "energy_above_hull_meV_per_atom": 74, "magnetic_order": "antiferromagnetic"}, "notes_on_the_results": {"notes": ["In the calculated order, spins are parallel out to 4.32 Å, and opposed in all of the Fe–Fe pairs at 4.85 Å and in none at 4.99 Å. The real crystal's pattern can be another.", "It isn't an altermagnet, since a translation takes one spin's atoms to the other's, which makes the two spins' bands the same at every k-point. None of the orders that were searched is one."]}}